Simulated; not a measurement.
{"formula": "AgIn3Sn2Se8", "space_group": "R3m", "property": "relaxed structure and formation energy", "method": {"name": "r²SCAN+rVV10", "program": "dft"}, "notes": ["A learned potential took the relaxation's first steps, and DFT finished it. No distortion of lower symmetry was looked for, except any that an order of spins or orbitals brings, so the crystal may be unstable against one.", "The values with spin–orbit coupling rest on a further run, with no atom moved. All the others leave it out.", "The hull is built from a list of measured and predicted phases of these elements, in the same method. Most of those were relaxed by a learned potential and then loosely by DFT, which in a few left the potential's cell as it was.", "In our tests the cohesive energies of 22 transition metals missed by 0.4 eV per atom on average, and a compound carries its elements' errors in proportion.", "The states at the Fermi level are averaged over about 0.1 eV.", "A label such as Sn1 counts that element's sites, in the structure's order.", "The formation energy is relative to fcc Ag, fcc In, grey Sn and trigonal Se.", "Our list of phases has no other structure of this formula, so none was compared."], "values": {"formation_energy_eV_per_atom": -0.497, "energy_above_hull_meV_per_atom": 52, "cohesive_energy_eV_per_atom": 3.33, "band_gap_eV": 0.0, "states_at_fermi_level_per_eV_per_atom": 0.18, "unenhanced_sommerfeld_coefficient_mJ_per_K2_per_mol_of_atoms": 0.43, "density_g_per_cm3": 5.81, "volume_Å3_per_atom": 26.99, "magnetic_order": "none", "formation_energy_with_spin_orbit_eV_per_atom": -0.493, "band_gap_with_spin_orbit_eV": 0.0, "states_at_fermi_level_with_spin_orbit_per_eV_per_atom": 0.18, "dimensions_of_bonding": 3, "is_polar": true, "nearest_neighbours_Å": {"Ag–Se": 2.62, "Sn–Se": 2.71, "In–Se": 2.73}, "neighbours": {"Ag": "4 Se (1 at 2.62 and 3 at 2.63 Å) [AgSe₄ tetrahedron]", "In": "6 Se at 2.73 to 2.86 Å [InSe₆ octahedron, angles 82 to 96°]", "Sn1": "6 Se (3 at 2.74 and 3 at 2.76 Å) [SnSe₆ octahedron, angles 84 to 93°]", "Sn2": "4 Se (3 at 2.71 and 1 at 2.73 Å) [SnSe₄ tetrahedron, angles 104 to 115°]", "Se1": "1 Ag at 2.62 Å and 3 In at 2.74 Å", "Se2": "1 Sn at 2.73 Å and 3 In at 2.86 Å", "Se3": "2 Sn at 2.71 and 2.76 Å and 2 In at 2.81 Å", "Se4": "1 Ag at 2.63 Å, 2 In at 2.73 Å and 1 Sn at 2.74 Å"}, "shortest_distances_of_other_pairs_Å": {"In–Sn": 3.83, "In–In": 3.98}, "lowest_mixture_of_other_formulas": [{"formula": "AgIn3Se5", "space_group": "P1", "share_of_atoms": 0.643, "formation_energy_eV_per_atom": -0.6, "structure_is_by_analogy": true}, {"formula": "SnSe2", "space_group": "P-3m1", "share_of_atoms": 0.214, "formation_energy_eV_per_atom": -0.443, "structure_is_from": "the Materials Project"}, {"formula": "SnSe", "space_group": "Pnma", "share_of_atoms": 0.143, "formation_energy_eV_per_atom": -0.478, "structure_is_from": "the Materials Project"}], "energy_above_that_mixture_meV_per_atom": 52}, "structure": {"cell": {"a": 8.242, "c": 19.269}, "sites": [["Ag", "3a", 0, 0, 0], ["In", "9b", 0.1609, 0.8391, 0.2132], ["Sn", "3a", 0, 0, 0.3726], ["Sn", "3a", 0, 0, 0.7639], ["Se", "3a", 0, 0, 0.1359], ["Se", "3a", 0, 0, 0.6221], ["Se", "9b", 0.149, 0.851, 0.4639], ["Se", "9b", 0.1756, 0.8244, 0.9586]], "relaxed_in": "r²SCAN+rVV10", "before_relaxation": {"source": "a calculated one from the Alexandria database", "space_group": "R3m", "cell": {"a": 8.297, "c": 19.954}, "sites": [["Ag", "3a", 0, 0, 0], ["In", "9b", 0.1598, 0.8402, 0.2106], ["Sn", "3a", 0, 0, 0.3708], ["Sn", "3a", 0, 0, 0.7528], ["Se", "3a", 0, 0, 0.134], ["Se", "3a", 0, 0, 0.6133], ["Se", "9b", 0.1511, 0.8489, 0.4627], ["Se", "9b", 0.1758, 0.8242, 0.9565]]}}, "notes_on_the_results": {"notes": ["Through its 4 Se, Ag shares corners with 9 In and 3 Sn. Through its 6 Se, In shares edges with 4 In and 2 Sn, and corners with 3 Ag and 3 Sn. Through its 6 Se, Sn1 shares edges with 6 In, and corners with 3 Ag and 3 Sn (Sn–Se–Sn 127°). Through its 4 Se, Sn2 shares corners with 9 In and 3 Sn (Sn–Se–Sn 127°).", "No lower state came from starting with parallel spins."], "on_the_method": {"known_error": "On compounds with a large volume per atom in our tests, it missed measured formation enthalpies by 0.06 eV per atom and volumes by 1.7% on average. Its competing phases and elements may have used any of our builds. Put on one zero, their energies agreed within 0.13 meV per atom in nine of ten, but about one magnetic run in fifty ended in another state."}}, "run_times": {"relaxation_and_ground_state": ["The learned potential PET-MAD, first guess at the structure, which DFT may not use (14 atoms): 15 s on 4 vCPUs (AMD EPYC).", "r²SCAN+rVV10 single point, 2 runs (14 atoms): 19 s (108 k-points, light settings) and 26 s (3×3×3 k-mesh, spin-polarised) on 4 vCPUs (AMD EPYC).", "r²SCAN+rVV10 single point, 3 runs (14 atoms): from 12 s (108 k-points, spin-polarised, light settings) to 21 s (7×7×7 k-mesh) on 16 vCPUs (AMD EPYC), summing to 46 s.", "r²SCAN+rVV10 relaxation (14 atoms, 5×5×5 k-mesh, 6 steps): 25 s on 16 vCPUs (AMD EPYC).", "r²SCAN+rVV10 single point with band energies (14 atoms, 5×5×5 k-mesh, bands at 91 k-points): 25 s on 16 vCPUs (AMD EPYC).", "r²SCAN+rVV10 single point with density of states (14 atoms, 4×4×4 k-mesh, 8×8×8 k-mesh for the density of states): 18 s on 16 vCPUs (AMD EPYC).", "r²SCAN+rVV10+SOC single point with density of states (14 atoms, 4×4×4 k-mesh, 8×8×8 k-mesh for the density of states): 65 s on 16 vCPUs (AMD EPYC).", "Together these used 52 vCPU-minutes."]}}